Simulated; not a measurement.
{"formula": "La8P3Se4F", "space_group": "R-3m", "property": "plasma frequency and Fermi velocity", "method": {"name": "r²SCAN+rVV10", "program": "The DFT code and BoltzTraP2 26.3.1", "known_error": "In our tests on 28 metals, its plasma frequencies missed the measured ones by 13% in the median and were mostly too high, most of all in the magnets Fe and FeSn, at 1.7 and 2.6 times the measured."}, "notes": ["BoltzTraP2 interpolated the bands from 3009 irreducible k-points. The sums over the Fermi surface are at 300 K, without spin–orbit coupling. The plasma frequency is Drude's, unscreened. All electrons are taken to have one mean free path λ, which isn't calculated. Correlations that make electrons heavier are left out."], "values": {"plasma_frequency_eV": 2.81, "rms_fermi_velocity_1e5_m_per_s": 4.18, "resistivity_times_mean_free_path_1e-16_ohm_m2": 28.0, "lowest_plasma_frequency_eV": 2.74, "highest_plasma_frequency_eV": 2.95, "resistivity_times_mean_free_path_along_best_axis_1e-16_ohm_m2": 25.3, "resistivity_times_mean_free_path_along_worst_axis_1e-16_ohm_m2": 29.6}, "structure": {"cell": {"a": 8.423, "c": 21.004}, "sites": [["La", "6c", 0, 0, 0.2443], ["La", "18h", 0.1643, 0.8357, 0.0889], ["P", "9d", 0.5, 0, 0.5], ["Se", "3a", 0, 0, 0], ["Se", "9e", 0.5, 0, 0], ["F", "3b", 0, 0, 0.5]], "relaxed_in": "r²SCAN+rVV10", "starting_structure": "a calculated one from the Alexandria database"}, "ground_state": {"method": "r²SCAN+rVV10", "program": "dft", "energy_above_hull_meV_per_atom": 73, "magnetic_order": "none"}, "notes_on_the_results": {"notes": ["The plasma frequency is 2.74 eV in the ab plane and 2.95 along c, with a root mean square of 2.81. On their own k-mesh, these sums have 0.46 states per eV and atom at the Fermi level.", "The resistivity times λ is 29.6 × 10⁻¹⁶ Ω m² in the ab plane and 25.3 along c, with a harmonic mean of 28.0."]}, "run_times": {"this_property": ["r²SCAN+rVV10 single point with band energies, 13 runs (16 atoms, 5×5×5 k-mesh): from 12 s (bands at 32 k-points) to 3.2 min (bands at 1,003 k-points) on 16 vCPUs, summing to 14 min.", "BoltzTraP2, band interpolation and Boltzmann transport, 6 runs (16 atoms, 7 bands): from 4 s (32 irreducible k-points) to 94 s (3,009 irreducible k-points) on 4 vCPUs, summing to 2.0 min.", "Together these used 3.9 vCPU-hours."]}}